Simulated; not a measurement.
{"formula": "Sc4Al3Sn", "space_group": "Pmm2", "property": "relaxed structure and formation energy", "method": {"name": "r²SCAN", "program": "dft", "known_error": "On alloys and other crystals with few anions or none in our tests, it missed measured formation enthalpies by 0.05 eV per atom and volumes by 1.5% on average. Its competing phases and elements may have used any of our builds. Put on one zero, their energies agreed within 0.13 meV per atom in nine of ten, but about one magnetic run in fifty ended in another state."}, "notes": ["A learned potential took the relaxation's first steps, and DFT finished it. No distortion of lower symmetry was looked for, except any that an order of spins or orbitals brings, so the crystal may be unstable against one.", "The values with spin–orbit coupling rest on a further run, with no atom moved. All the others leave it out.", "The hull is built from a list of measured and predicted phases of these elements, in the same method. Most of those were relaxed by a learned potential and then loosely by DFT, which in a few left the potential's cell as it was.", "In our tests the cohesive energies of 22 transition metals missed by 0.4 eV per atom on average, and a compound carries its elements' errors in proportion.", "The states at the Fermi level are averaged over about 0.1 eV.", "A label such as Sc1 counts that element's sites, in the structure's order.", "The formation energy is relative to hcp Sc (ferromagnetic in r²SCAN, unlike the real metal; the moments lower that metal by about 40 meV per Sc atom), fcc Al and grey Sn.", "Our list of phases has no other structure of this formula, so none was compared.", "r²SCAN puts grey tin, the reference for Sn, about 0.1 eV per atom too far below white tin, the metal (against the real difference in Mehl et al., arXiv:2010.07168). So a metal's formation energy can be about 0.1 eV too high for each Sn atom, as our fit to measured intermetallics also finds, with a wide scatter. That changes its energy above the hull only where elemental Sn is a competing phase."], "values": {"formation_energy_eV_per_atom": -0.457, "energy_above_hull_meV_per_atom": 125, "cohesive_energy_eV_per_atom": 4.23, "band_gap_eV": 0.0, "states_at_fermi_level_per_eV_per_atom": 0.82, "unenhanced_sommerfeld_coefficient_mJ_per_K2_per_mol_of_atoms": 1.92, "density_g_per_cm3": 3.59, "volume_Å3_per_atom": 21.92, "magnetic_order": "none", "formation_energy_with_spin_orbit_eV_per_atom": -0.458, "band_gap_with_spin_orbit_eV": 0.0, "states_at_fermi_level_with_spin_orbit_per_eV_per_atom": 0.82, "dimensions_of_bonding": 3, "is_polar": true, "nearest_neighbours_Å": {"Al–Al": 2.6, "Al–Sn": 2.71, "Sc–Al": 2.9, "Sc–Sn": 2.94}, "neighbours": {"Sc1": "4 Sn at 2.94 Å, 3 Al (1 at 2.95 and 2 at 3.17 Å) and 2 Sc at 3.58 Å", "Sc2": "7 Al (1 at 2.90, 4 at 2.95 and 2 at 3.08 Å) and 2 Sc at 3.45 Å", "Sc3": "5 Al at 2.94 Å, 2 Sn at 3.17 Å and 2 Sc at 3.58 Å", "Sc4": "6 Al (4 at 2.94 and 2 at 3.03 Å), 1 Sn at 2.98 Å and 2 Sc at 3.45 Å", "Al1 and Al3": "2 Al at 2.60 Å (101° apart) and 7 Sc at 2.94 to 3.08 Å", "Al2": "2 Sn at 2.71 Å and 7 Sc (1 at 2.90, 4 at 2.94 and 2 at 3.17 Å)", "Sn": "2 Al at 2.71 Å and 7 Sc (4 at 2.94, 1 at 2.98 and 2 at 3.17 Å)"}, "lowest_mixture_of_other_formulas": [{"formula": "ScAl", "space_group": "Pbam", "share_of_atoms": 0.417, "formation_energy_eV_per_atom": -0.479, "structure_is_from": "OQMD"}, {"formula": "Sc5Sn3", "space_group": "P6_3/mcm", "share_of_atoms": 0.333, "formation_energy_eV_per_atom": -0.753, "structure_is_from": "the Materials Project"}, {"formula": "ScAl2", "space_group": "Fd-3m", "share_of_atoms": 0.25, "formation_energy_eV_per_atom": -0.53, "structure_is_from": "the Materials Project"}], "energy_above_that_mixture_meV_per_atom": 125}, "structure": {"cell": {"a": 4.014, "b": 4.152, "c": 10.521}, "sites": [["Sc", "1a", 0, 0, 0], ["Sc", "1b", 0, 0.5, 0.5037], ["Sc", "1c", 0.5, 0, 0.2819], ["Sc", "1d", 0.5, 0.5, 0.7709], ["Al", "1a", 0, 0, 0.7194], ["Al", "1b", 0, 0.5, 0.2279], ["Al", "1c", 0.5, 0, 0.5617], ["Sn", "1d", 0.5, 0.5, 0.0545]], "relaxed_in": "r²SCAN", "before_relaxation": {"source": "a guess, made by putting other elements into a known structure and scaling its cell", "space_group": "Pmm2", "cell": {"a": 3.941, "b": 4.193, "c": 10.486}, "sites": [["Sc", "1a", 0, 0, 0], ["Sc", "1b", 0, 0.5, 0.4993], ["Sc", "1c", 0.5, 0, 0.2741], ["Sc", "1d", 0.5, 0.5, 0.7767], ["Al", "1a", 0, 0, 0.7219], ["Al", "1b", 0, 0.5, 0.2216], ["Al", "1c", 0.5, 0, 0.5544], ["Sn", "1d", 0.5, 0.5, 0.0531]]}}, "notes_on_the_results": {"notes": ["No lower state came from starting with parallel or opposed spins."]}, "run_times": {"relaxation_and_ground_state": ["The learned potential PET-MAD, first guess at the structure, which DFT may not use (8 atoms): 13 s on 4 vCPUs (AMD EPYC).", "r²SCAN single point, 11 runs (8 atoms): from 8 s (196 k-points, light settings) to 34 s (196 k-points, spin-polarised, light settings) on 4 vCPUs (AMD EPYC), summing to 5.0 min.", "r²SCAN relaxation (8 atoms, 240 k-points, 6 steps): 14 s on 16 vCPUs (AMD EPYC).", "r²SCAN single point with band energies (8 atoms, 240 k-points, bands at 240 k-points): 10 s on 16 vCPUs (AMD EPYC).", "r²SCAN single point with density of states (8 atoms, 147 k-points, 1,176-point k-mesh for the density of states): 10 s on 16 vCPUs (AMD EPYC).", "r²SCAN+SOC single point with density of states (8 atoms, 147 k-points, 1,176-point k-mesh for the density of states): 21 s on 16 vCPUs (AMD EPYC).", "Together these used 35 vCPU-minutes."]}}